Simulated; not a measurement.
{"formula": "BaAuSb", "space_group": "I4_1md", "property": "electric field gradients and quadrupole couplings", "method": {"name": "r²SCAN+rVV10", "program": "dft", "known_error": "These runs use's own PAW data, which differ from the ground state's."}, "notes": ["The gradients are for atoms at rest. Vzz is the tensor's principal value of largest size. A coupling is the size of eQVzz/h, for the isotope's tabulated quadrupole moment Q (Stone, IAEA, INDC(NDS)-0833, 2021).", "Spin–orbit coupling is left out, which can move the gradients at and beside Au and Sb. In our tests it moved some heavy elements' by next to nothing, and Bi's in Bi₂Se₃ by over half."], "caution": "Some of these results are doubtful; see the notes after them.", "values": {"sites": {"Ba": {"Vzz_1e21_V_per_m2": 3.79, "asymmetry": 0.99, "isotope": "137Ba", "quadrupole_coupling_size_MHz": 21.6, "highest_NQR_line_MHz": 12.5}, "Au": {"Vzz_1e21_V_per_m2": 46.7, "asymmetry": 0.0, "Vzz_axis": "at right angles to c", "isotope": "197Au", "quadrupole_coupling_size_MHz": 617, "highest_NQR_line_MHz": 309}, "Sb": {"Vzz_1e21_V_per_m2": -26.0, "asymmetry": 0.13, "isotope": "121Sb", "quadrupole_coupling_size_MHz": 341, "highest_NQR_line_MHz": 102}}}, "structure": {"cell": {"a": 4.732, "c": 16.462}, "sites": [["Ba", "4a", 0, 0, 0], ["Au", "4a", 0, 0, 0.4159], ["Sb", "4a", 0, 0, 0.5832]], "relaxed_in": "r²SCAN+rVV10", "starting_structure": "a calculated one from the Alexandria database"}, "ground_state": {"method": "r²SCAN+rVV10", "program": "dft", "energy_above_hull_meV_per_atom": 47, "magnetic_order": "none"}, "notes_on_the_results": {"notes": ["Among the atoms of Au, Vzz lies along 2 different directions.", "By Löwdin's projections in the DFT code, Au's d orbitals hold 9.70 electrons, and dxy + dx²−y² − (dxz + dyz)/2 − dz² is −0.02, with z along the axis of Vzz. These counts move charge from anions to cations, so they compare only between sites with like neighbours, and to about 0.03 electron. A positive imbalance makes Vzz more positive, but uneven p orbitals, which aren't counted, often outweigh it.", "The gradient at Au is less sure than the known error says. Those of linear gold(I) were 11 to 38% too small, and those of square-planar gold(III) up to 1.9 mm/s off, most of all where the measured one is near zero.", "At Ba and Sb, a coarser mesh of k-points may change the gradient by up to a quarter, or by 0.04 × 10²¹ V/m² where it is small.", "Where the asymmetry is near 1, Vzz's sign and axis say little.", "The remaining notes are on the crystal's structure and ground state.", "The crystal lies 47 meV per atom above another structure of this formula, a measured one (COD 2200818) in space group P6_3/mmc.", "The ground state's bands, in r²SCAN+rVV10, touch or overlap only slightly, and that functional can close a real gap."]}, "run_times": {"this_property": ["r²SCAN+rVV10 single point with electric field gradients (6 atoms, 2,304 k-points): 74 s on 4 vCPUs (Intel Xeon).", "r²SCAN+rVV10 single point with electric field gradients on a coarser k-mesh as a check (6 atoms, 1,125 k-points): 34 s on 4 vCPUs (Intel Xeon).", "r²SCAN+rVV10 single point (6 atoms, 512 k-points): 44 s on 4 vCPUs (Intel Xeon).", "Together these used 10 vCPU-minutes."]}}